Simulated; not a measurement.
{"formula": "SrC2O4·H2O", "space_group": "P-1", "property": "effective masses", "method": {"name": "r²SCAN without spin–orbit coupling or phonons, as the bare bands' conductivity masses, averaged over each edge's carriers at 300 K", "program": "The DFT code and BoltzTraP2 26.3.1"}, "notes": ["A carrier's mass is the harmonic mean over directions.", "The distance to the next band is the least at one k-point, among the states within 0.1 eV of the edge.", "Coordinates of k are in the reciprocal axes of the conventional cell.", "The remaining notes are on the crystal's structure and ground state.", "The gap in r²SCAN is typically 20 to 30% too narrow, by our tests."], "caution": "Some of these results are doubtful; see the notes after them.", "values": {"electron_mass_mₑ": 4.3, "electron_masses_by_direction_mₑ": {"at 17° from [1−11]": 2.4, "at 26° from [1−1−1]": 4.3, "at 18° from [110]": 18}, "electron_density_of_states_mass_mₑ": 4.9, "effective_density_of_conduction_states_at_300_K_per_cm3": 2.7e+20, "conduction_bottom_at": "zone-boundary point k = (0.5, 0, 0.5)", "distance_to_the_next_conduction_band_eV": 0.26, "hole_mass_mₑ": 6.2, "hole_masses_by_direction_mₑ": {"at 12° from [111]": 4.0, "at 10° from [1−10]": 6.2, "at 17° from [11−1]": 14}, "hole_density_of_states_mass_mₑ": 8.2, "effective_density_of_valence_states_at_300_K_per_cm3": 5.9e+20, "valence_top_at": "zone-boundary point k = (0.5, 0, 0.5)", "distance_to_the_next_valence_band_eV": 0.0}, "structure": {"cell": {"a": 6.501, "b": 6.518, "c": 6.522, "alpha": 77.93, "beta": 70.53, "gamma": 71.35}, "sites": [["Sr", "2i", 0.192, 0.1885, 0.4804], ["H", "2i", 0.283, 0.3131, 0.9918], ["H", "2i", 0.3262, 0.513, 0.0543], ["C", "2i", 0.0647, 0.0637, 0.0331], ["C", "2i", 0.3954, 0.6032, 0.5032], ["O", "2i", 0.0716, 0.0261, 0.2275], ["O", "2i", 0.1515, 0.1946, 0.8856], ["O", "2i", 0.2151, 0.572, 0.502], ["O", "2i", 0.3538, 0.357, 0.0824], ["O", "2i", 0.425, 0.7826, 0.5094]], "relaxed_in": "r²SCAN", "starting_structure": "a calculated one from the Materials Cloud three-dimensional crystals database, as copied in the data set Massive Atomic Diversity"}, "ground_state": {"method": "r²SCAN", "program": "dft", "energy_above_hull_meV_per_atom": 56, "magnetic_order": "none"}, "notes_on_the_results": {"on_the_method": {"known_error": "We have no test on bands as narrow as its electrons' and holes', whose masses depend strongly on the functional, and whose real carriers often hop as small polarons."}}, "run_times": {"this_property": ["r²SCAN single point with band energies, 5 runs (20 atoms, 36 k-points): from 8 s (bands at 28 k-points) to 15 s (bands at 320 k-points) on 16 vCPUs (AMD EPYC), summing to 54 s.", "BoltzTraP2, band interpolation and Boltzmann transport (20 atoms, 6 bands, 412 irreducible k-points): 10 s on 4 vCPUs (AMD EPYC).", "Together these used 15 vCPU-minutes."]}}